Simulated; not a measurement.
{"formula": "La2AuGa4Al3", "space_group": "P-4m2", "property": "orbital make-up of the electronic states", "method": {"name": "r²SCAN, with Löwdin's projections of the states", "program": "our DFT code", "known_error": "In our tests on 61 crystals, our DFT code and VASP agreed within 0.05 eV on a centre and 1 point on a share nine times in ten, but another choice of orbitals often changes a share by 10 to 60% of itself, and typically moves a centre by 0.1 eV, or by 0.3 for an early metal's d and 0.7 for a metal's p."}, "notes": ["Our DFT code projects the states on free atoms' orbitals, made orthogonal by Löwdin's method, and our own script averages over energy, so counts and shares are approximate.", "A shell's centre is the mean energy of the middle 80% of its filled states, over all its element's atoms, and its marks are the means around their 10% and 90% points. Its count includes its share of the bonds, so a formally empty shell has one too.", "Energies are from the Fermi level, and states are counted down to −12 eV, or −17 for La 5d, Ga 4s, Ga 4p and Al 3p. A shell may have gaps between its marks, so its centre is a mean and needn't be a level. Weight in a distant band can pull a mark far out, and the centre too.", "Densities of states are of both spins, and are converged to about 5%, except beside narrow peaks and in dips. Those at the Fermi level are averaged over about 0.1 eV, so beside a steep edge they take in its tail.", "The rest of the states lies in shells that aren't named, such as most elements' outer s, or in no orbital, as between the atoms. Most metals' empty p shells aren't projected on, so their neighbours' counts and shares take in part of that weight.", "The d shell of La is wide enough to take in part of the neighbours' states, so its weight in the filled states and at the Fermi level can be too high.", "The f shell of La is empty in the free atom, so its count is mixed in from other states, and its weight in the filled states and at the Fermi level depends much on the projection.", "These states are calculated without spin–orbit coupling, which would split Au 5d."], "structure": {"cell": {"a": 4.378, "c": 10.68}, "sites": [["La", "2g", 0, 0.5, 0.2512], ["Au", "1a", 0, 0, 0], ["Ga", "1c", 0.5, 0.5, 0.5], ["Ga", "1d", 0, 0, 0.5], ["Ga", "2g", 0, 0.5, 0.8641], ["Al", "1b", 0.5, 0.5, 0], ["Al", "2g", 0, 0.5, 0.6305]], "relaxed_in": "r²SCAN", "starting_structure": "a calculated one from the Alexandria database"}, "values": {"filled_shells": {"La 5d": {"electrons_per_atom": 2.2, "centre_eV": -2.69, "lower_mark_eV": -7.2, "upper_mark_eV": -0.6}, "La 4f": {"electrons_per_atom": 0.2, "centre_eV": -1.73, "lower_mark_eV": -5.1, "upper_mark_eV": -0.3}, "Au 5d": {"electrons_per_atom": 9.5, "centre_eV": -5.33, "lower_mark_eV": -6.4, "upper_mark_eV": -3.7}, "Ga 4s": {"electrons_per_atom": 1.0, "centre_eV": -7.1, "lower_mark_eV": -9.7, "upper_mark_eV": -2.4}, "Ga 4p": {"electrons_per_atom": 2.3, "centre_eV": -3.41, "lower_mark_eV": -7.4, "upper_mark_eV": -1.0}, "Al 3p": {"electrons_per_atom": 2.0, "centre_eV": -3.89, "lower_mark_eV": -8.5, "upper_mark_eV": -1.2}}, "states_at_the_fermi_level_per_eV_per_atom": 0.23, "mean_states_per_eV_per_atom_in_ranges_from_the_fermi_level": {"−1.5 to 0 eV": 0.32, "−0.3 to 0 eV": 0.15, "0 to 0.3 eV": 0.32, "0 to 1.5 eV": 0.61}, "shares_at_the_fermi_level_percent": {"Ga 4p": 31, "La 5d": 28, "Al 3p": 15, "La 4f": 9, "Ga 4s": 6, "Au 5d": 2, "the rest": 8}, "states_at_the_fermi_level_per_eV_per_atom_of_its_element": {"La 5d": 0.32, "La 4f": 0.1, "Au 5d": 0.056, "Ga 4s": 0.036, "Ga 4p": 0.18, "Al 3p": 0.11}}, "ground_state": {"method": "r²SCAN", "program": "our DFT code", "energy_above_hull_meV_per_atom": 73, "magnetic_order": "none"}, "notes_on_the_results": {"notes": ["Within 1.5 eV of the Fermi level the density of states, per eV and atom and averaged over about 0.1 eV, is highest (1.05) at the upper end of that range. Within 1.5 eV of the Fermi level it is lowest (0.13) at −0.15 eV."]}, "run_times": {"this_property": ["Our DFT code, r²SCAN single point with density of states (10 atoms, 256 k-points, 1,350-point k-mesh for the density of states): 20 s on 16 vCPUs (AMD EPYC)."]}}